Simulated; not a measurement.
{"material": "amorphous Mg₀.₇Hf₀.₃O₁.₃ on SiGe", "family": "amorphous insulators on silicon, germanium and other cubic channels", "design": {"channel": "SiGe", "host": "Mg", "guest": "Hf", "share": 0.3, "nitrogen": 0}, "what": "one cell of amorphous Mg₀.₇Hf₀.₃O₁.₃", "formula": "Hf15Mg35O65", "method": "Quenched from the melt with the learned potential PET-MAD, which also gave the vibrations, and relaxed with its cell in r²SCAN (our DFT code). The gap with vibrations is from one snapshot, so its difference from the gap at rest is noisy. A gap is at Γ. It passes over one filled level for every 20 anions, and up to as many empty ones that are spread over fewer than ten atoms. The optical permittivity is from r²SCAN in VASP.", "check_against_measurements": {"summary": "This method failed its check, against internal photoemission from one group on 12 channels and photoemission from seven groups on silicon. Between channels, a change in the insulator's conduction edge over the channel's valence edge was 0.68 eV off (root mean square), where 0.5 was allowed and predicting no change gives 0.70. A change of insulator was 0.69 eV off for electrons, against 0.64, and 0.87 for holes, against 0.92. Without silica, both were about twice as far off as predicting no change. Against internal photoemission, the conduction edges of insulators other than silica lay 0.5 eV too low on silicon, on average, and 0.5 eV too high on germanium. Barriers for holes were 0.7 eV too high on average, and Al₂O₃'s and HfO₂'s on silicon 0.9 to 2.3 eV too high. Nine of the alloy channels weren't compared, SiGe among them. The channel's gap, which the barrier for electrons subtracts, is unchecked, as are the density, the permittivity and the bonds.", "properties": {}}, "caveats": ["By our own rule, a cell is partly crystallised if its cations' strongest Bragg peak is over half a perfect crystal's. Glassy ones have 0.15 to 0.4 of it, and some lie between.", "The hybrid's gaps of these glasses can miss those of real films by about 2 eV either way. Silica's is 9.9 eV against a measured 8.9 (Afanas'ev and Stesmans, 2000)."], "quench_ps": 14.7, "partly_crystallised": false, "density_g_cm3": 5.47, "optical_permittivity_zz": 3.288, "gap_ev": {"r2scan": 4.086, "hse06": 5.06, "dielectric_dependent_pbe0": 6.299, "dielectric_dependent_pbe0_with_vibrations": 6.05}, "cations": {"Hf": {"anions_around": 5.933, "median_bond_angstrom": 2.081}, "Mg": {"anions_around": 4.743, "median_bond_angstrom": 2.029}}, "largest_force_left_ev_angstrom": 0.035, "structure_from_learned_potential": {"lattice_angstrom": [[11.169, 0.0, 0.0], [0.0, 11.169, 0.0], [0.0, 0.0, 11.169]], "sites_fractional": [["O", 0.3746, 0.8981, 0.4777], ["O", 0.7636, 0.7235, 0.7049], ["Mg", 0.2549, 0.2997, 0.2209], ["O", 0.1795, 0.3712, 0.5671], ["Mg", 0.1919, 0.1236, 0.7183], ["Mg", 0.8231, 0.8165, 0.8542], ["Hf", 0.0499, 0.922, 0.862], ["Mg", 0.7397, 0.7891, 0.5359], ["O", 0.1065, 0.34, 0.3211], ["Mg", 0.1247, 0.2324, 0.4653], ["O", 0.283, 0.6766, 0.0687], ["Mg", 0.9238, 0.6493, 0.6879], ["Mg", 0.3267, 0.4234, 0.4829], ["O", 0.8898, 0.2232, 0.0733], ["Hf", 0.617, 0.4863, 0.9065], ["Mg", 0.2348, 0.0435, 0.0598], ["Hf", 0.5215, 0.0117, 0.9097], ["O", 0.0556, 0.7014, 0.5636], ["O", 0.0599, 0.1071, 0.8446], ["Hf", 0.5816, 0.7666, 0.7525], ["O", 0.3951, 0.7337, 0.3295], ["Hf", 0.987, 0.2425, 0.2293], ["O", 0.2081, 0.4678, 0.1445], ["Mg", 0.6906, 0.2548, 0.7571], ["O", 0.9062, 0.956, 0.7205], ["O", 0.99, 0.4892, 0.6917], ["Mg", 0.6133, 0.7779, 0.0249], ["Mg", 0.6275, 0.0463, 0.6111], ["O", 0.2502, 0.5697, 0.4307], ["O", 0.6507, 0.6719, 0.4394], ["O", 0.493, 0.5775, 0.1738], ["O", 0.5955, 0.8737, 0.5993], ["O", 0.478, 0.0247, 0.2745], ["Hf", 0.8443, 0.839, 0.1403], ["O", 0.274, 0.2655, 0.7892], ["O", 0.6962, 0.4897, 0.2267], ["O", 0.6765, 0.4275, 0.7496], ["O", 0.185, 0.8899, 0.9712], ["O", 0.0012, 0.8666, 0.2297], ["Mg", 0.1394, 0.0016, 0.3087], ["Mg", 0.1438, 0.7909, 0.1308], ["Mg", 0.392, 0.525, 0.7373], ["Mg", 0.8784, 0.5893, 0.0762], ["Mg", 0.6362, 0.6587, 0.2671], ["O", 0.968, 0.55, 0.4061], ["O", 0.002, 0.7533, 0.8089], ["O", 0.8841, 0.8569, 0.4661], ["O", 0.3006, 0.735, 0.615], ["Mg", 0.9017, 0.4212, 0.8276], ["O", 0.8067, 0.0063, 0.1994], ["Mg", 0.074, 0.5043, 0.2607], ["Mg", 0.8738, 0.0052, 0.3644], ["Mg", 0.6463, 0.9832, 0.2624], ["O", 0.5272, 0.1693, 0.5169], ["O", 0.6594, 0.8892, 0.8717], ["O", 0.6594, 0.8188, 0.1949], ["O", 0.442, 0.4038, 0.6106], ["O", 0.257, 0.1508, 0.3654], ["Mg", 0.0257, 0.8939, 0.5865], ["Hf", 0.2488, 0.7537, 0.4483], ["O", 0.3989, 0.2912, 0.1163], ["Mg", 0.7875, 0.3652, 0.0863], ["O", 0.8585, 0.6823, 0.2471], ["Mg", 0.0335, 0.2348, 0.964], ["O", 0.0094, 0.1107, 0.3467], ["O", 0.4677, 0.877, 0.0414], ["O", 0.7603, 0.17, 0.6141], ["O", 0.7105, 0.0456, 0.4174], ["Mg", 0.4183, 0.2359, 0.6733], ["O", 0.1203, 0.8803, 0.4348], ["O", 0.804, 0.4837, 0.958], ["O", 0.8398, 0.2828, 0.3433], ["Mg", 0.8, 0.0794, 0.0393], ["Hf", 0.3949, 0.0705, 0.4379], ["O", 0.5642, 0.6594, 0.9023], ["O", 0.7003, 0.4052, 0.4776], ["Hf", 0.917, 0.131, 0.7037], ["O", 0.4498, 0.4308, 0.877], ["O", 0.2452, 0.9307, 0.195], ["O", 0.0715, 0.4017, 0.9146], ["Mg", 0.373, 0.2817, 0.9366], ["Mg", 0.3428, 0.7986, 0.9518], ["Hf", 0.5282, 0.397, 0.1947], ["Mg", 0.4997, 0.7483, 0.4973], ["Hf", 0.6827, 0.2249, 0.4311], ["Hf", 0.8179, 0.4637, 0.3508], ["Hf", 0.9872, 0.7397, 0.3687], ["O", 0.8573, 0.2484, 0.8262], ["O", 0.1315, 0.1871, 0.1153], ["O", 0.0408, 0.6492, 0.0499], ["Mg", 0.084, 0.5157, 0.535], ["Hf", 0.3248, 0.5858, 0.2408], ["O", 0.4284, 0.8698, 0.8024], ["O", 0.1444, 0.6828, 0.2809], ["Mg", 0.1603, 0.713, 0.7181], ["O", 0.902, 0.9364, 0.9804], ["O", 0.6179, 0.3607, 0.0389], ["O", 0.3308, 0.0872, 0.6157], ["O", 0.5943, 0.2471, 0.2756], ["O", 0.3817, 0.4187, 0.3118], ["Hf", 0.165, 0.5478, 0.9862], ["Mg", 0.6005, 0.4893, 0.5948], ["O", 0.514, 0.6341, 0.653], ["O", 0.9249, 0.4357, 0.1887], ["O", 0.1589, 0.9161, 0.7124], ["Mg", 0.1543, 0.3978, 0.7463], ["O", 0.3813, 0.1025, 0.9808], ["O", 0.6259, 0.0825, 0.0373], ["Mg", 0.4943, 0.1443, 0.1386], ["Mg", 0.3305, 0.9105, 0.6579], ["Mg", 0.4085, 0.8746, 0.2091], ["O", 0.7879, 0.7287, 0.01], ["O", 0.2306, 0.5741, 0.811], ["O", 0.5579, 0.134, 0.7693], ["O", 0.0556, 0.1434, 0.5999]]}, "structure_after_r2scan": {"lattice_angstrom": [[11.354, -0.122, 0.281], [-0.122, 11.033, 0.148], [0.281, 0.148, 11.08]], "sites_fractional": [["O", 0.3738, 0.905, 0.4764], ["O", 0.7649, 0.7203, 0.7044], ["Mg", 0.2528, 0.2987, 0.2251], ["O", 0.1723, 0.356, 0.5718], ["Mg", 0.1881, 0.1364, 0.7091], ["Mg", 0.825, 0.8176, 0.8544], ["Hf", 0.0528, 0.9181, 0.8634], ["Mg", 0.7347, 0.7795, 0.5324], ["O", 0.098, 0.3423, 0.3203], ["Mg", 0.1173, 0.2266, 0.4601], ["O", 0.2822, 0.677, 0.0651], ["Mg", 0.9255, 0.6481, 0.6913], ["Mg", 0.3214, 0.4207, 0.4875], ["O", 0.8969, 0.2272, 0.0692], ["Hf", 0.6199, 0.4818, 0.8999], ["Mg", 0.242, 0.0445, 0.0576], ["Hf", 0.5323, 0.0126, 0.9123], ["O", 0.0613, 0.7007, 0.5612], ["O", 0.0565, 0.1082, 0.8375], ["Hf", 0.5873, 0.7677, 0.7588], ["O", 0.3903, 0.7354, 0.3277], ["Hf", 0.9838, 0.2454, 0.2273], ["O", 0.2094, 0.4655, 0.1447], ["Mg", 0.6949, 0.2548, 0.7435], ["O", 0.9068, 0.9487, 0.728], ["O", 0.9967, 0.4883, 0.6969], ["Mg", 0.6145, 0.7715, 0.0343], ["Mg", 0.6278, 0.0441, 0.6005], ["O", 0.2448, 0.5676, 0.4365], ["O", 0.634, 0.6585, 0.4505], ["O", 0.4908, 0.5848, 0.1723], ["O", 0.5971, 0.8698, 0.5972], ["O", 0.4785, 0.0313, 0.2721], ["Hf", 0.8444, 0.8362, 0.1476], ["O", 0.2727, 0.2674, 0.7968], ["O", 0.6906, 0.4942, 0.2228], ["O", 0.6687, 0.4259, 0.7389], ["O", 0.1875, 0.8953, 0.9685], ["O", 0.0028, 0.8622, 0.226], ["Mg", 0.1377, 0.008, 0.3011], ["Mg", 0.1461, 0.7915, 0.1315], ["Mg", 0.3931, 0.5204, 0.7423], ["Mg", 0.881, 0.5871, 0.063], ["Mg", 0.6219, 0.6584, 0.2757], ["O", 0.966, 0.5474, 0.4105], ["O", 0.0011, 0.7473, 0.8151], ["O", 0.8834, 0.8564, 0.4693], ["O", 0.3067, 0.7335, 0.6125], ["Mg", 0.912, 0.41, 0.8359], ["O", 0.8116, 0.0066, 0.1997], ["Mg", 0.069, 0.5091, 0.2547], ["Mg", 0.8651, 0.0074, 0.3686], ["Mg", 0.6454, 0.9906, 0.2545], ["O", 0.5258, 0.1717, 0.5163], ["O", 0.6655, 0.8912, 0.8725], ["O", 0.6586, 0.8197, 0.2021], ["O", 0.4372, 0.4073, 0.6079], ["O", 0.2551, 0.1545, 0.3632], ["Mg", 0.032, 0.9121, 0.5833], ["Hf", 0.2462, 0.7561, 0.4495], ["O", 0.3975, 0.2938, 0.1191], ["Mg", 0.783, 0.3618, 0.0881], ["O", 0.8521, 0.679, 0.2665], ["Mg", 0.0494, 0.2278, 0.9664], ["O", 0.0041, 0.1109, 0.3456], ["O", 0.4724, 0.8734, 0.0437], ["O", 0.7678, 0.1628, 0.6061], ["O", 0.7026, 0.0476, 0.4133], ["Mg", 0.4241, 0.2348, 0.6745], ["O", 0.122, 0.8835, 0.4295], ["O", 0.8038, 0.4814, 0.9511], ["O", 0.8334, 0.2871, 0.3296], ["Mg", 0.8077, 0.0812, 0.0337], ["Hf", 0.3929, 0.079, 0.4355], ["O", 0.577, 0.6561, 0.9094], ["O", 0.7027, 0.4067, 0.4755], ["Hf", 0.9135, 0.1235, 0.7024], ["O", 0.4511, 0.4324, 0.8828], ["O", 0.2483, 0.9307, 0.1935], ["O", 0.0722, 0.3998, 0.9203], ["Mg", 0.3709, 0.2827, 0.9408], ["Mg", 0.3458, 0.8062, 0.9544], ["Hf", 0.524, 0.4025, 0.1931], ["Mg", 0.4874, 0.7463, 0.5167], ["Hf", 0.6802, 0.2305, 0.4233], ["Hf", 0.8151, 0.4785, 0.3416], ["Hf", 0.9896, 0.7407, 0.3742], ["O", 0.849, 0.2415, 0.8216], ["O", 0.1351, 0.1819, 0.1161], ["O", 0.0445, 0.6467, 0.0562], ["Mg", 0.0826, 0.5075, 0.5325], ["Hf", 0.3211, 0.5869, 0.2413], ["O", 0.4346, 0.8736, 0.8036], ["O", 0.1462, 0.6817, 0.2832], ["Mg", 0.1592, 0.7102, 0.7157], ["O", 0.9054, 0.935, 0.9827], ["O", 0.6171, 0.3561, 0.0386], ["O", 0.3286, 0.0927, 0.6162], ["O", 0.591, 0.2534, 0.2739], ["O", 0.3762, 0.4197, 0.3135], ["Hf", 0.1676, 0.5475, 0.9881], ["Mg", 0.5978, 0.4995, 0.585], ["O", 0.5128, 0.6354, 0.6688], ["O", 0.923, 0.4442, 0.1823], ["O", 0.16, 0.9088, 0.7094], ["Mg", 0.1571, 0.4016, 0.7507], ["O", 0.3929, 0.1044, 0.9834], ["O", 0.6337, 0.081, 0.0405], ["Mg", 0.4996, 0.1529, 0.1337], ["Mg", 0.3324, 0.9134, 0.6619], ["Mg", 0.4086, 0.8812, 0.2119], ["O", 0.7895, 0.7279, 0.0174], ["O", 0.2312, 0.5697, 0.8087], ["O", 0.5608, 0.1336, 0.7643], ["O", 0.0529, 0.1177, 0.5909]]}, "run_times": ["r²SCAN and HSE06 on the channel's crystal in our DFT code (8 atoms): 40 s on 16 vCPUs (AMD EPYC).", "melt, quench and vibrations of the glass with PET-MAD, 6 runs (115 atoms): 2,476 to 5,601 s each on 4 vCPUs (AMD EPYC).", "r²SCAN relaxation of the glass in our DFT code, 6 runs (115 atoms): 113 to 581 s each on 16 vCPUs (AMD EPYC, Intel Xeon).", "levels of the glass in our DFT code, once with HSE06 and twice with dielectric-dependent PBE0, 6 runs (115 atoms): 352 to 670 s each on 16 vCPUs (AMD EPYC, Intel Xeon).", "melt and quench of the insulator on the channel with PET-MAD, 10 runs (242 atoms): 709 to 1,594 s each on 16 vCPUs (AMD EPYC, Intel Xeon).", "r²SCAN relaxation of the stack in our DFT code, 10 runs (242 atoms): 151 to 756 s each on 16 vCPUs (AMD EPYC, Intel Xeon)."]}